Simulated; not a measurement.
{"formula": "Sr2BN2I", "space_group": "P2_1/m", "property": "band gap", "method": {"name": "HSE06, without phonons or spin–orbit coupling, but for the values that name the coupling", "program": "dft", "known_error": "In our tests on 150 semiconductors to which it gave 1 to 4 eV, HSE06 missed the measured gap by 0.3 eV on average, and was up to about 1 eV too narrow in ionic ones."}, "notes": ["The change that spin–orbit coupling makes to the gap is from HSE06 made self-consistent with it.", "Coordinates of k are in the reciprocal axes of the conventional cell."], "structure": {"cell": {"a": 10.323, "b": 4.225, "c": 13.294, "beta": 91.24}, "sites": [["Sr", "2e", 0.0756, 0.25, 0.4038], ["Sr", "2e", 0.1944, 0.25, 0.8842], ["Sr", "2e", 0.6044, 0.25, 0.3259], ["Sr", "2e", 0.6483, 0.25, 0.8699], ["B", "2e", 0.1613, 0.25, 0.6474], ["B", "2e", 0.5836, 0.25, 0.1043], ["N", "2e", 0.053, 0.25, 0.5904], ["N", "2e", 0.2694, 0.25, 0.7056], ["N", "2e", 0.4776, 0.25, 0.1606], ["N", "2e", 0.6955, 0.25, 0.0549], ["I", "2e", 0.0792, 0.25, 0.1419], ["I", "2e", 0.6529, 0.25, 0.5966]], "relaxed_in": "r²SCAN", "starting_structure": "a measured one from the Crystallography Open Database"}, "values": {"band_gap_eV": 3.64, "gap_type": "indirect", "valence_top_at": "zone-boundary point k = (0.5, 0.5, −0.5)", "conduction_bottom_at": "Γ", "least_direct_gap_eV": 3.79, "least_direct_gap_at": "Γ", "band_gap_with_spin_orbit_eV": 3.64, "least_direct_gap_with_spin_orbit_eV": 3.79}, "ground_state": {"method": "r²SCAN", "program": "dft", "energy_above_hull_meV_per_atom": 0, "band_gap_eV": 3.03, "band_gap_with_spin_orbit_eV": 3.03, "magnetic_order": "none"}, "run_times": {"this_property": ["HSE06 single point with band energies (24 atoms, 12 k-points, bands at 4 k-points): 33 s on 32 vCPUs (AMD EPYC).", "HSE06 single point (24 atoms, 6 k-points): 18 s on 16 vCPUs (AMD EPYC).", "HSE06+SOC single point (24 atoms, 6 k-points): 81 s on 16 vCPUs (AMD EPYC).", "Together these used 44 vCPU-minutes."]}}